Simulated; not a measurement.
{"material": "amorphous SiO₂/largely crystalline HfO₂ with an oxide layer of 50% Lu and 50% V", "family": "dipole layers between amorphous silica and largely crystalline hafnia", "design": {"dopant": "V", "codopant": "Lu", "share": 50}, "added_cations_1e14_per_cm2": {"Lu": 3.63, "V": 3.63}, "method": "Learned potentials made this structure. NEP89 quenched the two films, and PET-MAD relaxed them, and then, with every mass set to 25 u, melted the middle of the stack at 5000 K, held it at 3200 K for 4.5 ps, cooled it to 1400 K in 9 ps and then to 100 K, and relaxed it. r²SCAN at 500 eV (PAW, Γ point, dipole correction) then relaxed it for up to 12 steps, towards 0.12 eV/Å. Atoms tagged 0 stayed where the potentials put them, and those tagged 2 moved as one body. The undoped stacks' and crystalline oxides' values were calculated beforehand in the DFT code, with the same PAW files. A threshold shift is the vacuum step of a blank, which is the same stack with a layer of HfO₂, less this stack's.", "check_against_measurements": "This method missed its check: for six elements, differences between mean shifts were 0.32 V off, where 0.25 was allowed and predicting no change gives 0.44. That supports a large change's direction, and not its size. The other quantities are unchecked. No measured shift was compared for Lu. No measured shift was compared for V.", "limits": "There is no silicon channel, gate metal or fixed charge, and the layer was put at the interface by hand. The potentials have no explicit long-range electrostatics. PET-MAD's energies favour large dipoles more than r²SCAN's do, so it probably exaggerates differences between layers. The slab's free faces can set its gap. The melt's height is fixed by an assumed volume for each oxide, which the added thickness mostly repeats.", "note": "This is one small glass. Its step scatters from glass to glass by 0.6 to 1.2 V, depending on the layer, so only the mean of many is a prediction. A state's shares are as the DFT code divides it among the atoms, and another division would give other shares.", "zero_of_the_shifts": "The blank only adds HfO₂ to HfO₂, which should shift nothing, yet its vacuum step lies 0.26 ± 0.05 V from that of the stack with no layer, for an unknown cause. So the zero of these shifts is unsure by about that much, and those from the blank were mostly more negative than the measured ones. This layer's mean shift is negative from the blank and positive from the stack with no layer, so the calculation doesn't show which way it moves a threshold.", "threshold_shift_of_all_cells_V": {"mean": -0.132, "standard_error": 0.076, "cells": 128, "mean_from_the_stack_with_no_layer": 0.132}, "r2SCAN": {"vacuum_step_hafnia_less_silica_eV": -2.342, "slab_gap_eV": 1.357, "highest_filled_state_shares": {"O": 0.91, "Si": 0.03, "Hf": 0.0, "V": 0.0, "Lu": 0.05}, "lowest_empty_state_shares": {"O": 0.25, "Si": 0.0, "Hf": 0.03, "V": 0.71, "Lu": 0.01}, "threshold_shift_V": 0.484, "largest_force_left_eV_per_angstrom": 0.782, "dopants": {"Lu": {"effective_coordination_number": 5.28, "oxygen_bond_angstrom": 2.209, "share_of_its_oxygens_on_Si": 0.41, "share_of_its_oxygens_on_Hf": 0.59}, "V": {"effective_coordination_number": 3.85, "oxygen_bond_angstrom": 1.733, "share_of_its_oxygens_on_Si": 0.17, "share_of_its_oxygens_on_Hf": 0.72}}, "Si_O_Si_bridges": 42, "oxygens_on_one_Si": 12, "O_O_bonds": 0}, "structure_from_the_learned_potentials": {"cell_angstrom": [10.5, 10.5, 30.0], "elements": "O O Si O Si O O O O O Si Si O O O O O O O Si O O Si O O O O O Si O O O O Si O Si O Si O O Si O O O Si O O O Si O Si Si Si Si Si O O O O O O O O O Si Si Si Si O Si O Si Hf O O O Hf Hf O O O O O O Hf Hf O O O O O O O O O O O O O O O Hf Hf O O Hf Hf O O Hf Hf O O O Hf O O Hf Hf Hf O Hf O O O O O Hf O O Hf Hf O Hf O O O O Hf Hf O O Hf Hf V O V O O Lu O Lu V O O O O Lu Lu O O O O O O V O O", "tags": "000100110111100000111011001101010000010101100100101111111100111110000000112212212121222121111221222222112111122221221122112121122211211112121112111111111111111111111111", "positions_angstrom": [[3.497, 2.172, 6.552], [4.709, 10.22, 8.879], [0.591, 2.062, 8.914], [7.461, 2.548, 9.735], [2.102, 1.363, 6.562], [1.678, 7.81, 5.454], [0.767, 1.844, 10.53], [2.825, 3.555, 11.196], [9.574, 1.588, 8.57], [8.621, 0.246, 10.684], [6.803, 4.0, 10.062], [9.069, 5.411, 11.847], [5.461, 3.877, 10.934], [1.025, 2.388, 5.896], [9.637, 4.157, 6.645], [4.038, 8.484, 6.106], [7.383, 0.137, 8.521], [5.687, 0.768, 6.712], [5.005, 7.898, 10.937], [4.078, 4.518, 11.515], [9.922, 6.22, 10.722], [10.448, 8.305, 9.187], [4.517, 1.014, 9.874], [7.86, 4.756, 11.008], [1.365, 6.654, 7.834], [8.922, 6.267, 8.265], [8.089, 8.068, 10.075], [2.371, 7.928, 10.101], [2.509, 8.99, 6.212], [9.559, 8.996, 12.167], [2.26, 10.498, 5.686], [3.032, 1.046, 10.49], [4.19, 7.248, 8.482], [8.236, 1.189, 9.389], [9.948, 6.637, 5.919], [6.011, 10.142, 7.853], [7.526, 5.428, 6.225], [3.848, 7.234, 10.052], [5.747, 3.474, 6.626], [9.972, 4.287, 12.591], [4.978, 2.168, 7.166], [8.482, 6.434, 12.955], [9.251, 1.708, 13.161], [4.911, 2.234, 8.809], [9.001, 5.64, 6.773], [6.928, 9.194, 12.116], [5.216, 6.1, 6.586], [1.629, 1.094, 8.11], [10.286, 2.909, 13.381], [0.963, 3.523, 8.273], [5.513, 8.454, 12.366], [9.336, 7.169, 9.542], [2.381, 7.133, 16.925], [2.424, 2.092, 11.68], [8.278, 9.179, 11.255], [3.702, 5.742, 10.546], [5.758, 7.362, 13.527], [1.217, 2.222, 12.874], [6.573, 4.87, 8.679], [2.074, 9.091, 7.764], [2.965, 5.486, 19.116], [4.419, 9.573, 12.788], [10.312, 3.153, 15.018], [4.968, 10.202, 17.06], [4.856, 0.658, 12.716], [6.244, 4.941, 7.072], [4.938, 7.596, 7.114], [1.471, 7.997, 8.76], [6.199, 8.6, 7.386], [1.042, 6.544, 6.235], [1.518, 5.007, 5.952], [0.704, 3.779, 6.671], [9.865, 7.508, 20.513], [4.728, 0.647, 20.989], [6.408, 6.601, 22.731], [9.908, 4.078, 22.541], [6.242, 2.054, 20.651], [8.158, 5.485, 23.023], [8.154, 9.364, 24.477], [4.373, 3.038, 20.124], [6.408, 4.076, 22.539], [8.166, 1.161, 20.796], [2.908, 6.6, 22.733], [6.379, 8.972, 18.81], [4.657, 5.486, 23.023], [1.156, 0.238, 23.009], [8.161, 6.926, 24.543], [4.436, 8.489, 20.056], [9.907, 1.357, 22.723], [1.283, 5.932, 17.2], [8.162, 0.56, 16.878], [1.257, 8.434, 20.537], [9.59, 3.748, 19.733], [4.655, 9.365, 24.481], [4.658, 6.925, 24.546], [1.101, 5.908, 20.867], [6.405, 9.329, 22.528], [4.656, 4.112, 24.492], [9.908, 6.603, 22.721], [4.656, 1.67, 24.538], [9.908, 9.332, 22.526], [6.408, 8.075, 24.114], [2.95, 1.64, 20.494], [10.124, 1.033, 18.876], [2.908, 9.326, 22.527], [8.039, 7.119, 14.708], [10.14, 2.077, 20.576], [6.723, 3.742, 19.76], [3.557, 1.606, 12.849], [1.156, 5.486, 23.022], [9.908, 8.073, 24.108], [1.158, 4.112, 24.494], [1.157, 1.669, 24.54], [1.496, 3.006, 20.048], [2.908, 8.075, 24.114], [2.907, 1.352, 22.722], [1.153, 0.567, 20.873], [6.313, 7.575, 20.464], [9.908, 2.819, 24.121], [6.407, 2.818, 24.119], [9.901, 8.866, 18.9], [2.854, 7.173, 20.338], [8.156, 4.111, 24.496], [5.263, 4.158, 17.308], [2.906, 4.076, 22.538], [0.868, 10.102, 14.027], [5.9, 0.776, 13.949], [4.656, 0.236, 23.007], [1.153, 6.924, 24.543], [6.407, 1.353, 22.725], [6.549, 0.126, 15.701], [1.15, 9.798, 18.939], [8.157, 1.67, 24.542], [4.889, 4.781, 19.209], [7.055, 8.788, 15.387], [3.104, 0.285, 18.999], [1.474, 5.179, 14.749], [1.156, 9.364, 24.48], [0.934, 4.786, 19.01], [8.157, 0.239, 23.008], [6.145, 0.939, 18.956], [8.15, 6.02, 20.954], [8.164, 5.052, 19.156], [2.907, 2.818, 24.117], [5.018, 10.076, 18.746], [4.711, 6.043, 20.917], [6.7, 3.984, 16.364], [1.84, 8.103, 15.714], [0.69, 10.386, 16.819], [10.434, 0.385, 12.122], [6.637, 2.507, 15.684], [8.229, 10.196, 18.96], [0.356, 4.86, 15.835], [8.104, 3.991, 17.34], [6.417, 6.23, 18.94], [3.796, 6.61, 16.445], [5.487, 0.934, 11.193], [4.712, 5.99, 14.657], [9.966, 1.775, 16.757], [2.325, 8.059, 18.31], [9.841, 6.194, 18.951], [9.622, 8.425, 15.252], [0.487, 3.62, 17.372], [8.088, 8.539, 20.596], [4.184, 4.868, 13.064], [0.574, 9.258, 15.402], [9.461, 5.82, 15.599], [6.731, 5.47, 15.315]]}, "structure_after_r2SCAN": {"cell_angstrom": [10.5, 10.5, 30.0], "elements": "O O Si O Si O O O O O Si Si O O O O O O O Si O O Si O O O O O Si O O O O Si O Si O Si O O Si O O O Si O O O Si O Si Si Si Si Si O O O O O O O O O Si Si Si Si O Si O Si Hf O O O Hf Hf O O O O O O Hf Hf O O O O O O O O O O O O O O O Hf Hf O O Hf Hf O O Hf Hf O O O Hf O O Hf Hf Hf O Hf O O O O O Hf O O Hf Hf O Hf O O O O Hf Hf O O Hf Hf V O V O O Lu O Lu V O O O O Lu Lu O O O O O O V O O", "tags": "000100110111100000111011001101010000010101100100101111111100111110000000112212212121222121111221222222112111122221221122112121122211211112121112111111111111111111111111", "positions_angstrom": [[3.497, 2.172, 6.552], [4.709, 10.22, 8.879], [0.591, 2.062, 8.914], [7.524, 2.567, 9.783], [2.102, 1.363, 6.562], [1.678, 7.81, 5.454], [0.756, 1.903, 10.526], [2.821, 3.783, 11.131], [9.574, 1.588, 8.57], [8.624, 0.263, 10.751], [6.783, 4.001, 10.048], [9.022, 5.494, 11.728], [5.444, 3.782, 10.884], [1.025, 2.388, 5.896], [9.637, 4.157, 6.645], [4.038, 8.484, 6.106], [7.383, 0.137, 8.521], [5.687, 0.768, 6.712], [4.81, 8.358, 10.867], [4.186, 4.569, 11.558], [9.987, 6.18, 10.619], [10.448, 8.305, 9.187], [4.507, 1.028, 9.836], [7.749, 4.888, 10.976], [1.365, 6.654, 7.834], [8.922, 6.267, 8.265], [8.164, 8.09, 10.2], [2.324, 7.845, 10.107], [2.509, 8.99, 6.212], [9.335, 9.148, 12.512], [2.26, 10.498, 5.686], [3.027, 1.174, 10.446], [4.19, 7.248, 8.482], [8.236, 1.189, 9.389], [9.948, 6.637, 5.919], [6.011, 10.142, 7.853], [7.526, 5.428, 6.225], [3.877, 7.348, 10.063], [5.747, 3.474, 6.626], [9.846, 4.289, 12.408], [4.978, 2.168, 7.166], [8.584, 6.63, 12.768], [9.514, 1.891, 13.708], [4.911, 2.234, 8.809], [9.001, 5.64, 6.773], [6.816, 9.247, 12.146], [5.216, 6.1, 6.586], [1.629, 1.094, 8.11], [10.465, 3.183, 13.372], [0.963, 3.523, 8.273], [5.283, 8.711, 12.37], [9.344, 7.18, 9.52], [2.885, 7.844, 16.77], [2.44, 2.28, 11.56], [8.183, 9.226, 11.353], [4.03, 5.937, 10.741], [5.236, 7.574, 13.447], [1.238, 2.399, 12.749], [6.573, 4.87, 8.679], [2.074, 9.091, 7.764], [3.228, 6.35, 18.906], [4.413, 9.959, 12.913], [10.876, 3.832, 14.79], [5.403, 10.955, 16.596], [4.89, 0.988, 12.64], [6.244, 4.941, 7.072], [4.938, 7.596, 7.114], [1.471, 7.997, 8.76], [6.199, 8.6, 7.386], [1.042, 6.544, 6.235], [1.518, 5.007, 5.952], [0.704, 3.779, 6.671], [10.206, 8.422, 20.082], [5.036, 1.722, 20.585], [6.733, 7.661, 22.289], [10.233, 5.138, 22.099], [6.528, 3.072, 20.14], [8.482, 6.546, 22.581], [8.478, 10.425, 24.035], [4.649, 3.989, 19.407], [6.732, 5.136, 22.097], [8.464, 2.139, 20.353], [3.232, 7.66, 22.29], [6.752, 9.862, 18.398], [4.982, 6.546, 22.581], [1.481, 1.298, 22.567], [8.485, 7.986, 24.101], [4.789, 9.447, 19.632], [10.231, 2.417, 22.281], [1.67, 6.761, 16.899], [8.524, 1.272, 16.596], [1.603, 9.374, 20.194], [9.883, 4.688, 19.357], [4.98, 10.426, 24.039], [4.982, 7.985, 24.104], [1.354, 6.892, 20.476], [6.729, 10.389, 22.085], [4.98, 5.172, 24.05], [10.232, 7.663, 22.279], [4.98, 2.73, 24.096], [10.232, 10.392, 22.083], [6.733, 9.135, 23.672], [3.308, 2.62, 19.987], [10.49, 1.92, 18.466], [3.232, 10.386, 22.085], [8.752, 7.85, 14.281], [10.469, 3.012, 20.138], [6.968, 4.746, 19.244], [3.598, 1.929, 12.728], [1.481, 6.546, 22.58], [10.232, 9.134, 23.666], [1.483, 5.172, 24.052], [1.481, 2.729, 24.098], [1.779, 3.965, 19.755], [3.232, 9.135, 23.672], [3.231, 2.413, 22.28], [1.514, 1.511, 20.427], [6.645, 8.451, 19.997], [10.232, 3.879, 23.679], [6.732, 3.878, 23.677], [10.263, 9.792, 18.53], [3.22, 8.098, 19.994], [8.48, 5.172, 24.053], [5.711, 4.83, 16.667], [3.23, 5.136, 22.096], [1.283, 10.395, 13.637], [6.016, 1.354, 13.734], [4.98, 1.297, 22.565], [1.477, 7.985, 24.101], [6.731, 2.413, 22.283], [7.065, 0.726, 15.265], [1.525, 10.694, 18.606], [8.481, 2.73, 24.1], [5.165, 5.803, 18.432], [7.592, 9.418, 14.888], [3.482, 1.182, 18.544], [2.397, 5.747, 14.706], [1.48, 10.424, 24.038], [1.233, 5.699, 18.696], [8.482, 1.3, 22.566], [6.44, 1.843, 18.518], [8.445, 6.935, 20.5], [8.475, 5.982, 18.685], [3.232, 3.879, 23.675], [5.368, 10.953, 18.271], [5.082, 7.003, 20.442], [7.297, 4.72, 15.873], [2.606, 8.736, 15.417], [1.186, 11.118, 16.421], [10.366, 0.6, 12.212], [7.424, 3.326, 15.012], [8.561, 11.087, 18.661], [1.021, 5.506, 15.542], [8.605, 4.721, 16.992], [6.766, 7.18, 18.403], [4.321, 7.137, 16.669], [5.51, 0.998, 11.111], [4.819, 6.015, 14.655], [10.288, 2.482, 16.377], [2.71, 8.895, 18.021], [10.152, 7.124, 18.504], [10.292, 8.979, 15.27], [0.955, 4.418, 17.065], [8.421, 9.444, 20.223], [4.439, 4.76, 13.112], [1.234, 9.818, 15.179], [10.224, 6.47, 15.043], [7.302, 6.232, 15.007]]}, "run_times": ["melt and quench of 2 cells with the learned potential PET-MAD, 64 runs (168 atoms): 2,407 to 5,410 s each on 4 vCPUs (AMD EPYC, Intel Xeon).", "r²SCAN relaxation, 128 runs (168 atoms): 108 to 1,601 s each on 16 vCPUs (AMD EPYC, Intel Xeon).", "HSE06 single point, 4 runs (168 atoms): 664 to 1,218 s each on 16 vCPUs (AMD EPYC, Intel Xeon)."]}